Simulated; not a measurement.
{"formula": "Na2CuAs", "space_group": "Cmcm", "property": "dielectric response", "method": {"name": "r²SCAN perturbation theory, at 0 K", "program": "dft", "known_error": "In our tests against measurements, in r²SCAN, electronic permittivities over 5, in transition metals' compounds, were typically 16% too high (12 crystals), and static ones under 20 in those compounds were 13% off (10, mostly measured at room temperature)."}, "notes": ["In our tests on crystals that have gaps under 1.5 eV and no Pb or Bi, the electronic permittivity was up to 40% off.", "Our six compounds of Cu had electronic permittivities 15 to 38% too high.", "The indices and the reflectance, at normal incidence, hold well below the gap and above the vibrations, and the polarisability is by Clausius and Mossotti's relation. A single permittivity is a mean over directions, and the single index and the reflectance follow from the mean electronic permittivity. The principal indices are listed lowest first, and the birefringence is their spread.", "Tensors have x along a and y in the plane of a and b, and a Born tensor is that of the atom at its site's listed position, with a row for each direction of the field.", "The listed frequencies are harmonic, at Γ and transverse, with each degenerate set given once. Stability away from Γ wasn't calculated."], "caution": "Some of these results are doubtful; see the notes after them.", "structure": {"cell": {"a": 8.806, "b": 7.154, "c": 5.255}, "sites": [["Na", "8g", 0.1741, 0.3545, 0.25], ["Cu", "4a", 0, 0, 0], ["As", "4c", 0, 0.7324, 0.25]], "relaxed_in": "r²SCAN", "starting_structure": "a calculated one from the Materials Project"}, "values": {"static_permittivity": 14.9, "electronic_permittivity": 9.29, "ionic_permittivity": 5.6, "refractive_index": 3.05, "principal_refractive_indices": [2.525, 2.934, 3.59], "birefringence": 1.064, "reflectance_below_the_gap": 0.256, "electronic_polarisability_Å3_per_formula_unit": 14.5, "static_permittivity_tensor": [[10.2, 0, 0], [0, 16.0, 0], [0, 0, 18.4]], "electronic_permittivity_tensor": [[6.38, 0, 0], [0, 8.61, 0], [0, 0, 12.9]], "born_charges_e": [{"site": "Na", "mean": 1.11, "tensor": [[1.17, 0.04, 0], [0.2, 1.13, 0], [0, 0, 1.03]]}, {"site": "Cu", "mean": 0.24, "tensor": [[-0.67, 0, 0], [0, 0.6, -0.62], [0, -1.4, 0.78]]}, {"site": "As", "mean": -2.46, "tensor": [[-1.67, 0, 0], [0, -2.86, 0], [0, 0, -2.85]]}], "infrared_active_frequencies_cm-1": [99, 103, 117, 123, 129, 149, 173, 186, 245, 296], "permittivity_that_each_adds": [0.05, 0.14, 2.18, 1.35, 0.11, 0.38, 0.75, 0.02, 0.46, 0.17], "other_optical_frequencies_cm-1": [97, 101, 114, 134, 141, 148, 152, 167, 191, 197, 221], "highest_polar_longitudinal_frequency_cm-1": 306}, "ground_state": {"method": "r²SCAN", "program": "dft", "energy_above_hull_meV_per_atom": 0, "magnetic_order": "none"}, "notes_on_the_results": {"notes": ["The k-mesh may be coarse for the vibrations. It wasn't refined further, since a small error in their forces would change the static permittivity by under 4%.", "The least direct gap is only 0.98 eV in r²SCAN, whose gaps are usually too narrow, so the electronic permittivity and the figures that grow with it may be too large. In our tests r²SCAN's ε∞ was 7% above measurement in GaAs, but 29% in Cu₂O, whose band edge has d states.", "Of the 5.60 that the ions add to the mean permittivity, 2.18 comes from the vibration at 117 cm⁻¹ (kinetic energy 75% Na, 13% As and 12% Cu), 1.35 from that at 123 cm⁻¹ (63% Na, 22% As and 15% Cu) and 0.75 from that at 173 cm⁻¹ (63% Na and 36% As). The lowest vibration that adds 0.1 or more is at 103 cm⁻¹ (60% Cu, 21% As and 18% Na), and adds 0.14. The polar vibrations' mean frequency, weighted by what each adds and taken over inverse squares, is 131 cm⁻¹.", "The lowest optical vibration's kinetic energy is 70% As and 30% Na, and the highest one's 66% Cu and 33% As.", "The structure's symmetry forbids piezoelectricity.", "The remaining notes are on the crystal's structure and ground state.", "At its size, the gap in r²SCAN is typically 20 to 40% too narrow, by our tests, and can be under half the real one."]}, "run_times": {"this_property": ["r²SCAN DFPT Γ-point phonons, permittivity and Born charges with their ground state (8 atoms, 144 k-points, 480-point k-mesh for the density and further k-points of its own for the field's response): 4.7 min on 4 vCPUs (Intel Xeon Platinum 8488C)."]}}